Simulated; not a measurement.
{"formula": "BaIr2Ge2", "space_group": "I4/mmm", "property": "Bader charges", "method": {"name": "r²SCAN, with Bader's analysis of the density", "program": "our DFT code", "known_error": "In our tests on over 100 crystals, our DFT code's and VASP's mean charges of an element differed by 0.01 e in the median, and by about 0.3 e at most, in perchlorates, where our DFT code's match a calculation with all the electrons."}, "notes": ["A Bader charge is not an oxidation state: in a salt it's usually smaller, and in an alloy it also counts how the atoms share the space.", "Our own script averages the atoms' charges, and gives any maximum of the density on a bond between two like atoms of a non-metal or metalloid to those atoms.", "Electrons between the atoms, as in an electride, count as an atom's unless the density has a maximum there.", "The values leave out spin–orbit coupling."], "structure": {"cell": {"a": 4.192, "c": 12.153}, "sites": [["Ba", "2a", 0, 0, 0], ["Ir", "4d", 0, 0.5, 0.25], ["Ge", "4e", 0, 0, 0.3541]], "relaxed_in": "r²SCAN", "starting_structure": "a calculated one from the Open Quantum Materials Database"}, "values": {"mean_charges_e": {"Ba": 1.32, "Ir": -0.76, "Ge": 0.1}, "mean_basin_volumes_Å3": {"Ba": 25.7, "Ir": 21.7, "Ge": 18.8}}, "ground_state": {"method": "r²SCAN", "program": "our DFT code", "energy_above_hull_meV_per_atom": 0, "magnetic_order": "none"}, "run_times": {"this_property": ["Our DFT code, r²SCAN single point with Bader charges (5 atoms, 800 k-points): 19 s on 4 vCPUs (AMD EPYC)."]}}